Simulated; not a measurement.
{"material": "amorphous SiO₂/largely crystalline HfO₂ with an oxide layer of 75% Mo and 25% P", "family": "dipole layers between amorphous silica and largely crystalline hafnia", "design": {"dopant": "Mo", "codopant": "P", "share": 25}, "added_cations_1e14_per_cm2": {"Mo": 5.44, "P": 1.81}, "method": "Learned potentials made this structure. NEP89 quenched the two films, and PET-MAD relaxed them, and then, with every mass set to 25 u, melted the middle of the stack at 5000 K, held it at 3200 K for 4.5 ps, cooled it to 1400 K in 9 ps and then to 100 K, and relaxed it. r²SCAN at 500 eV (PAW, Γ point, dipole correction) then relaxed it for up to 12 steps, towards 0.12 eV/Å. Atoms tagged 0 stayed where the potentials put them, and those tagged 2 moved as one body. The undoped stacks' and crystalline oxides' values were calculated beforehand in the DFT code, with the same PAW files. A threshold shift is the vacuum step of a blank, which is the same stack with a layer of HfO₂, less this stack's. In trials with P alone, no chain of bonds joined the silica to the hafnia in 3 of 16 cells. The shift of such a cell is that of two separate faces with the oxide between them, and not of a bonded gate stack.", "check_against_measurements": "This method missed its check: for six elements, differences between mean shifts were 0.32 V off, where 0.25 was allowed and predicting no change gives 0.44. That supports a large change's direction, and not its size. The other quantities are unchecked. No measured shift was compared for Mo. No measured shift was compared for P.", "limits": "There is no silicon channel, gate metal or fixed charge, and the layer was put at the interface by hand. The potentials have no explicit long-range electrostatics. PET-MAD's energies favour large dipoles more than r²SCAN's do, so it probably exaggerates differences between layers. The slab's free faces can set its gap. The melt's height is fixed by an assumed volume for each oxide, which the added thickness mostly repeats.", "note": "This is one small glass. Its step scatters from glass to glass by 0.6 to 1.2 V, depending on the layer, so only the mean of many is a prediction. A state's shares are as the DFT code divides it among the atoms, and another division would give other shares.", "zero_of_the_shifts": "The blank only adds HfO₂ to HfO₂, which should shift nothing, yet its vacuum step lies 0.26 ± 0.05 V from that of the stack with no layer, for an unknown cause. So the zero of these shifts is unsure by about that much, and those from the blank were mostly more negative than the measured ones. This layer's mean shift is negative from the blank and positive from the stack with no layer, so the calculation doesn't show which way it moves a threshold.", "r2SCAN": {"vacuum_step_hafnia_less_silica_eV": -1.606, "slab_gap_eV": 2.151, "highest_filled_state_shares": {"Si": 0.0, "O": 0.97, "Hf": 0.01, "Mo": 0.02, "P": 0.0}, "lowest_empty_state_shares": {"Si": 0.01, "O": 0.39, "Hf": 0.02, "Mo": 0.59, "P": 0.0}, "threshold_shift_V": 0.233, "largest_force_left_eV_per_angstrom": 0.1, "dopants": {"Mo": {"effective_coordination_number": 4.05, "oxygen_bond_angstrom": 1.797, "share_of_its_oxygens_on_Si": 0.12, "share_of_its_oxygens_on_Hf": 0.56}, "P": {"effective_coordination_number": 3.93, "oxygen_bond_angstrom": 1.55, "share_of_its_oxygens_on_Si": 0.0, "share_of_its_oxygens_on_Hf": 1.0}}, "Si_O_Si_bridges": 46, "oxygens_on_one_Si": 4, "O_O_bonds": 0}, "structure_from_the_learned_potentials": {"cell_angstrom": [10.5, 10.5, 31.0], "elements": "Si Si Si O Si O Si O O O O Si Si Si Si O O Si O Si Si O O Si O Si O O Si O O Si O Si O Si Si O Si Si Si O O O O O O O O Si O O O O Si O O O O O O O O O O O O O O O O O O Hf Hf O O O O O O O O O Hf O O O O O O O O Hf O O O Hf O Hf O O Hf O Hf Hf Hf O O O Hf O O Hf Hf O O Hf O O Hf Hf O O O Hf Hf O O Hf Hf O Hf O O O O Hf Hf O O Hf O O Mo O Mo O O O O O Mo O O O O O O O Mo O O O O O P O Mo O O O P O Mo", "tags": "1011110001110111010111011010011010000100011100000101010010010000010101112111121121112221222121112212112211222222221122221121211112112121121212211111111111111111111111111111111", "positions_angstrom": [[2.763, 6.743, 11.535], [4.583, 10.281, 6.318], [5.521, 6.112, 11.266], [0.308, 10.394, 11.848], [8.061, 8.899, 13.378], [8.201, 3.817, 10.296], [7.96, 3.932, 8.704], [3.571, 0.845, 5.56], [2.392, 4.998, 7.822], [2.794, 0.05, 12.489], [5.871, 6.867, 9.876], [7.945, 5.984, 13.301], [2.43, 1.911, 6.077], [2.921, 1.407, 11.637], [4.392, 3.318, 10.466], [2.876, 0.892, 10.068], [4.439, 0.126, 7.921], [1.698, 3.981, 11.378], [9.932, 1.533, 7.576], [9.245, 4.756, 11.093], [9.47, 10.018, 11.002], [4.286, 6.771, 12.092], [4.771, 2.489, 9.099], [1.531, 9.529, 12.522], [5.318, 4.546, 10.875], [3.667, 1.329, 8.723], [3.065, 6.576, 9.941], [2.744, 3.464, 5.649], [8.448, 7.494, 6.875], [8.721, 7.404, 13.379], [2.352, 0.482, 19.709], [3.612, 7.319, 6.605], [2.011, 5.409, 12.129], [7.721, 10.218, 6.137], [0.664, 5.128, 5.956], [2.115, 6.365, 8.654], [6.062, 6.389, 8.344], [1.781, 2.51, 12.073], [2.249, 4.91, 6.197], [8.604, 1.15, 8.43], [9.87, 1.815, 5.973], [2.86, 3.856, 10.238], [9.99, 8.636, 10.371], [8.966, 6.233, 10.442], [9.361, 3.34, 5.635], [0.924, 1.578, 5.508], [7.606, 2.42, 8.245], [9.434, 7.773, 8.153], [8.337, 8.736, 5.834], [9.863, 7.265, 9.592], [4.711, 6.505, 7.483], [4.336, 2.231, 11.694], [7.852, 10.403, 7.749], [8.184, 9.656, 11.943], [9.651, 4.77, 6.379], [9.295, 4.494, 7.951], [0.682, 6.406, 9.332], [6.132, 10.405, 5.791], [3.072, 6.178, 5.549], [8.934, 4.859, 12.676], [4.128, 8.732, 6.019], [7.008, 7.414, 7.569], [8.808, 6.131, 6.045], [6.715, 4.896, 8.333], [2.352, 7.602, 7.615], [9.007, 9.794, 14.355], [8.712, 0.802, 5.393], [1.954, 8.108, 11.836], [2.51, 1.845, 7.704], [9.041, 0.668, 9.931], [6.735, 6.204, 12.283], [0.192, 4.118, 10.834], [8.641, 1.69, 25.533], [3.149, 7.098, 21.444], [8.484, 10.322, 21.496], [4.45, 6.736, 19.941], [4.373, 8.719, 21.976], [8.61, 3.441, 23.579], [9.832, 3.281, 19.927], [5.105, 3.133, 20.107], [0.956, 8.676, 25.607], [2.076, 5.322, 21.648], [1.395, 0.071, 16.083], [10.068, 6.798, 20.376], [4.765, 5.179, 24.063], [8.644, 8.683, 25.543], [8.608, 10.43, 23.587], [1.931, 3.403, 19.991], [5.885, 3.432, 23.767], [3.395, 1.683, 25.545], [8.614, 6.941, 23.578], [4.442, 1.722, 22.065], [0.64, 6.935, 23.778], [3.288, 3.364, 21.519], [7.351, 9.507, 18.877], [9.872, 4.895, 21.907], [3.396, 8.674, 25.533], [7.354, 6.932, 25.159], [9.8, 8.752, 21.915], [10.021, 5.187, 24.064], [8.824, 2.389, 17.347], [5.236, 5.54, 17.983], [7.349, 3.436, 25.159], [3.362, 6.912, 23.585], [8.369, 7.1, 21.501], [3.433, 10.499, 21.441], [10.021, 8.682, 24.076], [3.355, 10.436, 23.588], [3.356, 3.423, 23.579], [3.394, 5.17, 25.539], [10.021, 1.684, 24.071], [0.954, 1.685, 25.602], [0.951, 5.184, 25.597], [7.352, 10.434, 25.167], [5.857, 5.262, 20.149], [6.999, 7.737, 17.123], [0.633, 3.434, 23.781], [2.106, 10.43, 25.177], [6.205, 8.68, 25.591], [0.634, 10.432, 23.793], [8.464, 3.504, 21.471], [0.682, 5.072, 20.224], [6.2, 5.183, 25.589], [1.977, 8.722, 21.107], [8.641, 5.191, 25.53], [5.565, 8.691, 15.682], [7.714, 0.5, 17.528], [3.636, 1.071, 17.252], [6.529, 1.766, 18.604], [2.104, 6.926, 25.17], [0.38, 8.58, 19.819], [1.962, 1.63, 21.869], [4.764, 1.684, 24.069], [9.947, 10.451, 20.011], [6.202, 1.689, 25.592], [9.626, 1.721, 21.919], [7.566, 4.078, 19.57], [4.772, 8.678, 24.067], [0.7, 1.685, 20.343], [5.88, 10.433, 23.783], [5.088, 6.648, 15.422], [2.105, 3.43, 25.168], [5.886, 6.928, 23.768], [4.614, 5.041, 21.823], [10.421, 9.414, 15.506], [0.832, 1.671, 18.146], [6.059, 5.334, 16.094], [2.753, 5.655, 16.953], [7.265, 5.333, 21.634], [6.595, 8.758, 14.011], [3.016, 1.966, 14.571], [2.009, 6.666, 19.346], [4.265, 1.131, 15.329], [4.999, 0.487, 20.064], [7.266, 6.979, 19.544], [5.688, 1.724, 14.637], [10.282, 4.903, 18.119], [7.309, 8.764, 21.552], [9.42, 10.263, 16.82], [7.358, 5.462, 14.721], [1.999, 0.422, 17.77], [10.402, 7.826, 16.006], [4.015, 8.111, 17.342], [6.312, 10.387, 16.407], [9.232, 8.035, 18.432], [7.688, 4.896, 17.148], [7.72, 8.032, 18.453], [1.442, 9.202, 18.207], [8.806, 3.953, 18.149], [7.091, 1.668, 21.007], [1.063, 9.164, 14.011], [4.092, 9.831, 14.979], [5.867, 1.73, 19.978], [5.193, 3.948, 15.769], [3.522, 6.612, 18.101]]}, "structure_after_r2SCAN": {"cell_angstrom": [10.5, 10.5, 31.0], "elements": "Si Si Si O Si O Si O O O O Si Si Si Si O O Si O Si Si O O Si O Si O O Si O O Si O Si O Si Si O Si Si Si O O O O O O O O Si O O O O Si O O O O O O O O O O O O O O O O O O Hf Hf O O O O O O O O O Hf O O O O O O O O Hf O O O Hf O Hf O O Hf O Hf Hf Hf O O O Hf O O Hf Hf O O Hf O O Hf Hf O O O Hf Hf O O Hf Hf O Hf O O O O Hf Hf O O Hf O O Mo O Mo O O O O O Mo O O O O O O O Mo O O O O O P O Mo O O O P O Mo", "tags": "1011110001110111010111011010011010000100011100000101010010010000010101112111121121112221222121112212112211222222221122221121211112112121121212211111111111111111111111111111111", "positions_angstrom": [[2.802, 6.752, 11.569], [4.583, 10.281, 6.318], [5.592, 6.106, 11.289], [0.451, 10.374, 11.875], [8.342, 9.023, 13.538], [8.234, 3.836, 10.295], [7.96, 3.932, 8.704], [3.571, 0.845, 5.56], [2.392, 4.998, 7.822], [2.96, 0.094, 12.508], [5.907, 6.863, 9.889], [8.046, 6.055, 13.308], [2.43, 1.911, 6.077], [2.994, 1.438, 11.64], [4.444, 3.338, 10.464], [2.892, 0.91, 10.081], [4.439, 0.126, 7.921], [1.741, 3.997, 11.395], [9.932, 1.533, 7.576], [9.285, 4.774, 11.084], [9.582, 10.052, 11.034], [4.332, 6.735, 12.092], [4.771, 2.489, 9.099], [1.693, 9.589, 12.604], [5.402, 4.543, 10.878], [3.667, 1.329, 8.723], [3.038, 6.624, 9.961], [2.744, 3.464, 5.649], [8.448, 7.494, 6.875], [8.829, 7.466, 13.411], [2.886, 1.171, 19.923], [3.612, 7.319, 6.605], [2.033, 5.424, 12.154], [7.721, 10.218, 6.137], [0.664, 5.128, 5.956], [2.115, 6.365, 8.654], [6.062, 6.389, 8.344], [1.849, 2.529, 12.1], [2.249, 4.91, 6.197], [8.604, 1.15, 8.43], [9.87, 1.815, 5.973], [2.914, 3.893, 10.266], [10.026, 8.653, 10.385], [8.989, 6.255, 10.452], [9.361, 3.34, 5.635], [0.924, 1.578, 5.508], [7.606, 2.42, 8.245], [9.434, 7.773, 8.153], [8.337, 8.736, 5.834], [9.88, 7.288, 9.594], [4.711, 6.505, 7.483], [4.403, 2.255, 11.688], [7.852, 10.403, 7.749], [8.371, 9.765, 12.09], [9.651, 4.77, 6.379], [9.295, 4.494, 7.951], [0.677, 6.404, 9.318], [6.132, 10.405, 5.791], [3.072, 6.178, 5.549], [9.0, 4.908, 12.674], [4.128, 8.732, 6.019], [7.008, 7.414, 7.569], [8.808, 6.131, 6.045], [6.715, 4.896, 8.333], [2.352, 7.602, 7.615], [9.384, 9.824, 14.484], [8.712, 0.802, 5.393], [2.032, 8.115, 11.994], [2.51, 1.845, 7.704], [9.093, 0.662, 9.933], [6.779, 6.241, 12.35], [0.234, 4.125, 10.844], [9.189, 2.426, 25.822], [3.723, 7.81, 21.736], [9.041, 11.081, 21.782], [5.046, 7.502, 20.243], [4.923, 9.453, 22.263], [9.159, 4.176, 23.868], [10.385, 3.988, 20.178], [5.67, 3.871, 20.4], [1.504, 9.412, 25.896], [2.628, 6.016, 21.964], [1.77, 0.531, 16.318], [10.639, 7.515, 20.672], [5.313, 5.914, 24.352], [9.192, 9.418, 25.832], [9.156, 11.165, 23.876], [2.493, 4.122, 20.26], [6.433, 4.167, 24.056], [3.943, 2.418, 25.834], [9.162, 7.676, 23.867], [5.001, 2.447, 22.352], [1.189, 7.67, 24.067], [3.848, 4.082, 21.805], [7.871, 10.286, 19.14], [10.441, 5.611, 22.188], [3.944, 9.409, 25.822], [7.903, 7.667, 25.449], [10.354, 9.488, 22.199], [10.569, 5.922, 24.354], [9.362, 3.077, 17.627], [5.748, 6.142, 18.351], [7.897, 4.172, 25.448], [3.91, 7.647, 23.874], [8.926, 7.84, 21.788], [3.983, 11.221, 21.688], [10.569, 9.417, 24.365], [3.903, 11.171, 23.878], [3.904, 4.158, 23.869], [3.942, 5.905, 25.828], [10.569, 2.419, 24.361], [1.502, 2.42, 25.891], [1.499, 5.92, 25.886], [7.9, 11.169, 25.456], [6.415, 6.004, 20.442], [7.565, 8.479, 17.438], [1.181, 4.169, 24.07], [2.654, 11.165, 25.466], [6.753, 9.415, 25.88], [1.182, 11.167, 24.082], [9.038, 4.239, 21.748], [1.265, 5.793, 20.519], [6.748, 5.918, 25.878], [2.543, 9.435, 21.399], [9.189, 5.926, 25.819], [6.037, 9.238, 16.025], [8.145, 1.192, 17.691], [4.05, 1.651, 17.353], [7.051, 2.514, 18.836], [2.652, 7.661, 25.459], [0.924, 9.308, 20.149], [2.528, 2.332, 22.105], [5.312, 2.419, 24.358], [10.506, 11.177, 20.31], [6.75, 2.424, 25.881], [10.189, 2.459, 22.204], [8.143, 4.838, 19.84], [5.32, 9.413, 24.356], [1.275, 2.394, 20.564], [6.428, 11.168, 24.072], [5.62, 7.116, 15.838], [2.653, 4.165, 25.457], [6.435, 7.664, 24.058], [5.162, 5.78, 22.114], [10.82, 9.87, 15.677], [1.309, 2.272, 18.354], [6.531, 5.708, 16.342], [3.268, 6.243, 17.328], [7.835, 6.069, 21.926], [6.932, 9.031, 14.298], [3.34, 2.319, 14.609], [2.62, 7.314, 19.687], [4.635, 1.623, 15.43], [5.536, 1.246, 20.321], [7.817, 7.741, 19.848], [6.015, 2.298, 14.72], [10.806, 5.591, 18.364], [7.882, 9.512, 21.838], [9.718, 10.898, 16.791], [7.551, 5.549, 14.786], [2.451, 1.002, 17.964], [10.916, 8.407, 16.456], [4.548, 8.726, 17.607], [6.724, 11.024, 16.622], [9.769, 8.834, 18.777], [8.18, 5.566, 17.35], [8.26, 8.801, 18.762], [1.997, 9.806, 18.513], [9.341, 4.648, 18.41], [7.656, 2.402, 21.243], [1.405, 9.445, 14.187], [4.575, 10.31, 15.173], [6.422, 2.474, 20.227], [5.54, 4.359, 16.309], [4.107, 7.218, 18.407]]}, "run_times": ["melt and quench of 2 cells with the learned potential PET-MAD, 64 runs (175 atoms): 2,249 to 5,786 s each on 4 vCPUs (AMD EPYC, Intel Xeon).", "r²SCAN relaxation, 127 runs (175 atoms): 171 to 1,363 s each on 16 vCPUs (AMD EPYC, Intel Xeon).", "HSE06 single point, 3 runs (175 atoms): 626 to 751 s each on 16 vCPUs (AMD EPYC).", "r²SCAN relaxation (175 atoms): 1,046 s on 16 vCPUs (Intel Xeon)."]}